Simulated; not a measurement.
{"formula": "Cs8HfMo6O24", "space_group": "C2/m", "property": "refractive index and optical absorption", "method": {"name": "r²SCAN by independent particles, moved to HSE06's gap, without excitons, local fields, phonons or spin–orbit coupling", "program": "dft", "known_error": "In our tests on 54 crystals with direct gaps over 1.2 eV, it missed the refractive index measured below the gap by 3% on average, while Abbe numbers were about a quarter too high, and absorption near the edge was often only half the measured."}, "notes": ["The onsets share the error of HSE06's gap. In our tests on 35 oxides of early transition metals to which it gave over 4 eV, HSE06's gap was always wider than the measured one, mostly an edge of absorption, by 1.0 eV on average.", "Coordinates of k are in the reciprocal axes of the conventional cell.", "The remaining notes are on the crystal's structure and ground state.", "In a wide-gap oxide of Ti, V, Nb, Ta, Mo or W, the gap in r²SCAN is typically 0 to 15% below the measured edge of absorption, by our tests."], "values": {"refractive_index_at_long_wavelengths": 1.82, "electronic_permittivity": 3.3, "refractive_index_at_589_nm": 1.85, "refractive_index_at_589_nm_by_polarisation": {"at 52° from a": 1.84, "along b": 1.85, "at 33° from c": 1.87}, "birefringence_at_long_wavelengths": 0.026, "birefringence_at_589_nm": 0.028, "abbe_number": 35, "onset_of_direct_absorption_at_1_per_μm_eV": 5.6, "onset_above_band_gap_eV": 0.02, "onset_of_direct_absorption_at_10_per_μm_eV": 5.89, "direct_absorption_at_589_nm_per_μm": 0, "efficiency_of_an_ideal_solar_cell_0.5_μm_thick_by_direct_absorption_percent": 0.0}, "structure": {"cell": {"a": 10.402, "b": 19.479, "c": 8.347, "beta": 108.91}, "sites": [["Cs", "4g", 0, 0.3357, 0], ["Cs", "4i", 0.2121, 0, 0.1489], ["Cs", "8j", 0.1916, 0.3268, 0.6111], ["Hf", "2c", 0, 0, 0.5], ["Mo", "4i", 0.379, 0, 0.7036], ["Mo", "8j", 0.1011, 0.1535, 0.7815], ["O", "4i", 0.2095, 0, 0.5386], ["O", "4i", 0.3528, 0, 0.899], ["O", "8j", 0.0096, 0.2238, 0.2742], ["O", "8j", 0.0141, 0.0741, 0.6849], ["O", "8j", 0.0256, 0.4277, 0.3126], ["O", "8j", 0.1691, 0.1453, 0.0022], ["O", "8j", 0.2341, 0.171, 0.7039]], "relaxed_in": "r²SCAN", "starting_structure": "a calculated one from the Materials Cloud three-dimensional crystals database, as copied in the data set Massive Atomic Diversity"}, "ground_state": {"method": "r²SCAN", "program": "dft", "energy_above_hull_meV_per_atom": 0, "magnetic_order": "none"}, "notes_on_the_results": {"notes": ["Every transition is moved up by 1.08 eV, which makes the least direct gap 5.59 eV, as in HSE06. That is also its band gap, to within 0.02 eV.", "The transition across r²SCAN's least direct gap, at the zone-boundary point k = (0.5, 0.5, 0), is weak: its Kane energy 2|p|²/m is 0.11 eV, as a mean over polarisations. The first transition at that point whose mean Kane energy is 1 eV or more lies 0.53 eV higher.", "Some polarisation reaches 1 per μm at 5.59 eV, and at 5.76 eV all of them do, a spread of 0.17 eV. The first polarisation lies at 23° from a and the last at 31° from c, 17° apart. In between, the strongest absorption falls back to 1.4 per μm, at 5.73 eV.", "Up to 13 eV, the mean ε₂, smoothed by 0.1 eV, has peaks of 5.5 at 6.6 eV, 3.8 at 8.5 eV, 4.0 at 9.0 eV and 3.6 at 10.9 eV."]}, "run_times": {"this_property": ["HSE06 single point with band energies (39 atoms, 6 k-points, bands at 5 k-points): 29 s on 32 vCPUs (Intel Xeon).", "r²SCAN single point with independent-particle optics (39 atoms, 24 k-points, 350 bands, k·p interpolation between the k-points): 87 s on 16 vCPUs (AMD EPYC).", "r²SCAN single point with independent-particle optics (39 atoms, 24 k-points, 1 k-point for the optics, 124 empty bands): 41 s on 16 vCPUs (AMD EPYC).", "Together these used 50 vCPU-minutes."]}}